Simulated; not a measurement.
{"formula": "Na2In2GeSe6", "space_group": "Cc", "property": "relaxed structure and formation energy", "method": {"name": "r²SCAN+rVV10", "program": "dft", "known_error": "On compounds with a large volume per atom in our tests, it missed measured formation enthalpies by 0.06 eV per atom and volumes by 1.7% on average. Its competing phases and elements may have used any of our builds. Put on one zero, their energies agreed within 0.13 meV per atom in nine of ten, but about one magnetic run in fifty ended in another state."}, "notes": ["The hull is built from a list of measured and predicted phases of these elements, in the same method. Most of those were relaxed by a learned potential and then loosely by DFT, which in a few left the potential's cell as it was.", "A label such as Na1 counts that element's sites, in the structure's order.", "The formation energy is relative to bcc Na, fcc In, diamond Ge and trigonal Se.", "Our list of phases has no other structure of this formula, so none was compared.", "The gap in r²SCAN+rVV10 is typically 20 to 30% too narrow, by our tests."], "values": {"formation_energy_eV_per_atom": -0.822, "energy_above_hull_meV_per_atom": 0, "cohesive_energy_eV_per_atom": 3.35, "band_gap_eV": 1.82, "gap_is_direct": false, "least_direct_gap_eV": 1.83, "density_g_per_cm3": 4.37, "volume_Å3_per_atom": 28.4, "magnetic_order": "none", "dimensions_of_bonding": 3, "is_polar": true, "nearest_neighbours_Å": {"Ge–Se": 2.34, "In–Se": 2.57, "Na–Se": 2.85}, "neighbours": {"Na1": "5 Se at 2.87 to 3.17 Å [distorted NaSe₅ trigonal bipyramid]", "Na2": "4 Se at 2.85 to 3.06 Å [NaSe₄, with angles of 94 to 124°]", "In1 and In2": "4 Se at 2.57 to 2.63 Å [InSe₄ tetrahedron, angles 94 to 118°]", "Ge": "4 Se (2 at 2.34, 1 at 2.35 and 1 at 2.37 Å) [GeSe₄ tetrahedron, angles 104 to 118°]", "Se1 and Se5": "2 In at 2.57 to 2.60 Å and 2 Na at 2.85 to 2.87 Å", "Se2, Se3 and Se6": "1 Ge at 2.34 to 2.35 Å, 1 In at 2.62 to 2.63 Å (Ge–Se–In 97 to 102°) and 1 Na at 2.94 to 3.06 Å", "Se4": "1 Ge at 2.37 Å, 1 In at 2.63 Å and 2 Na at 2.88 and 3.17 Å"}, "shortest_distances_of_other_pairs_Å": {"In–Ge": 3.73, "Na–Ge": 3.76, "In–In": 3.96}, "lowest_mixture_of_other_formulas": [{"formula": "NaInSe2", "space_group": "R-3m", "share_of_atoms": 0.727, "formation_energy_eV_per_atom": -1.013, "structure_is_from": "the Materials Project"}, {"formula": "GeSe2", "space_group": "I-42d", "share_of_atoms": 0.273, "formation_energy_eV_per_atom": -0.301, "structure_is_from": "the Materials Project"}], "energy_above_that_mixture_meV_per_atom": -3}, "measured": ["Measured at an unlisted temperature: a = 12.707 Å, b = 8.116 Å, c = 12.760 Å and β = 108.70° (Zhou et al., Dalton Transactions, 2016; COD 7038848). The relaxed volume is 0.3% larger. In the measured cell, the relaxed fractional coordinates put every atom within 0.13 Å of its measured place.", "The measured optical gap is 2.47 eV, at an unstated temperature, taken here to be of the form with space group Cc (quoted by Zhou et al., Inorganic Chemistry Frontiers, 2022).", "Measured: band gap 2.47 eV (monoclinic).", "Measured: density 4.38 g/cm³ (monoclinic, calculated from X-ray cell).", "Measured: volume 28.33 Å³/atom (293 K, diffraction)."], "structure": {"cell": {"a": 12.725, "b": 8.096, "c": 12.822, "beta": 108.9}, "sites": [["Na", "4a", 0, 0.0763, 0], ["Na", "4a", 0.2184, 0.3052, 0.67], ["In", "4a", 0.0364, 0.4209, 0.3135], ["In", "4a", 0.3513, 0.0644, 0.0087], ["Ge", "4a", 0.2903, 0.226, 0.2551], ["Se", "4a", 0.0185, 0.2758, 0.4854], ["Se", "4a", 0.2103, 0.0038, 0.8112], ["Se", "4a", 0.213, 0.2578, 0.0636], ["Se", "4a", 0.25, 0.4603, 0.3461], ["Se", "4a", 0.4143, 0.2005, 0.6268], ["Se", "4a", 0.4847, 0.235, 0.2999]], "relaxed_in": "r²SCAN+rVV10", "before_relaxation": {"source": "a measured one from the Crystallography Open Database", "space_group": "Cc", "cell": {"a": 12.707, "b": 8.116, "c": 12.76, "beta": 108.7}, "sites": [["Na", "4a", 0, 0.0736, 0], ["Na", "4a", 0.2173, 0.317, 0.6601], ["In", "4a", 0.0325, 0.4233, 0.3082], ["In", "4a", 0.3487, 0.0663, 0.0032], ["Ge", "4a", 0.2877, 0.2244, 0.2525], ["Se", "4a", 0.0147, 0.2762, 0.4789], ["Se", "4a", 0.208, 0.006, 0.8069], ["Se", "4a", 0.2128, 0.2582, 0.0606], ["Se", "4a", 0.2452, 0.4588, 0.341], ["Se", "4a", 0.4122, 0.1953, 0.6214], ["Se", "4a", 0.4817, 0.2344, 0.2987]]}}, "notes_on_the_results": {"notes": ["DFT reaches this structure both by itself and after a learned potential has taken the relaxation's first steps. No distortion of lower symmetry was looked for, except any that an order of spins or orbitals brings, so the crystal may be unstable against one.", "Through its 5 Se, Na1 shares an edge with 1 Ge, and corners with 3 Na (Na–Se–Na 96 to 116°), 7 In and 1 Ge. Through its 4 Se, Na2 shares corners with 3 Na (Na–Se–Na 96 to 116°), 6 In and 2 Ge. Through its 4 Se, In1 shares corners with 7 Na, 2 In (In–Se–In 100 to 102°) and 2 Ge. Through its 4 Se, In2 shares corners with 6 Na, 2 In (In–Se–In 100 to 102°) and 2 Ge. Through its 4 Se, Ge shares an edge with 1 Na, and corners with 3 Na and 4 In.", "The relaxed crystal is itself among the listed phases, one from the Materials Project, and the Materials Project or the COD lists a sample in its space group.", "No moments survive from a start with parallel spins.", "The band gap is indirect, from a point near k = (0, 0.17, 0) to Γ. At their nearest, the two edges' k-points lie 0.13 Å⁻¹ apart. The least direct gap lies at Γ. Here k is in the reciprocal axes of the conventional cell."]}, "run_times": {"relaxation_and_ground_state": ["The learned potential PET-MAD, first guess at the structure, which DFT may not use (22 atoms): 12 s on 4 vCPUs (AMD EPYC).", "r²SCAN+rVV10 single point, 3 runs (22 atoms): from 30 s (18 k-points, spin-polarised) to 41 s (64 k-points) on 16 vCPUs, summing to 1.7 min.", "r²SCAN+rVV10 relaxation, 2 runs (22 atoms): 27 s (15 k-points, 6 steps) and 38 s (18 k-points, 8 steps) on 16 vCPUs.", "r²SCAN+rVV10 single point with band energies, 2 runs (22 atoms, 18 k-points): 22 s (bands at 14 k-points) and 38 s (bands at 50 k-points) on 16 vCPUs.", "Together these used 62 vCPU-minutes."]}}